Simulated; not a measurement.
{"formula": "NaDySe2", "space_group": "R-3m", "property": "Seebeck coefficient against doping and temperature", "of": {"carriers": "holes"}, "method": {"name": "Boltzmann equation at a constant relaxation time, on HSE06's bands without spin–orbit coupling, as our own script fitted them to its levels and r²SCAN's", "program": "Our DFT code and BoltzTraP2 26.3.1", "known_error": "In our only tests with gaps over 1 eV in r²SCAN, on three oxides and TiCoSb, whose gaps reach 2.2 eV, it fell short of all 14 measured coefficients, typically by a third. Those tests were with spin–orbit coupling."}, "notes": ["BoltzTraP2 interpolated the bands from 278 k-points that symmetry leaves distinct, and misses further points near the edges by about 3 meV.", "Each mass is that of one parabolic band with as many holes and the same conductivity or Seebeck coefficient.", "The values without an axis are for grains of all orientations side by side.", "While one sign of carrier conducts, the coefficient depends on how the relaxation time changes with energy, and not on its length. The second set of values has scattering in proportion to the density of states, which in doped crystals missed measurements by more, nearly always falling short, and sometimes had the wrong sign.", "Doping only moves the Fermi level in the static crystal's bands, which is crude at 10²¹ per cm³. Phonon drag and polarons are left out, and whether the crystal can be so doped or so heated isn't calculated.", "The remaining notes are on the crystal's structure and ground state.", "Dy is calculated as trivalent, with its 4f electrons held in the core, so their moment and levels are left out. Its PAW file is pslibrary's, regenerated with an added f projector that was set by agreement with VASP.", "The gap in r²SCAN+rVV10 is usually too narrow, but the 4f levels that are left out, above all Pr's and Tb's, can really lie inside a wide gap, and make the real one narrower still."], "caution": "Some of these results are doubtful; see the notes after them.", "values": {"net_doping_per_cm3": [1e+18, 1e+19, 1e+20, 1e+21], "seebeck_coefficient_microvolt_per_K": {"300 K": [534, 338, 163, 71], "600 K": [659, 461, 272, 118], "900 K": [723, 525, 331, 153]}, "seebeck_coefficient_with_scattering_by_density_of_states_microvolt_per_K": {"300 K": [464, 269, 93, 52], "600 K": [571, 374, 188, 79], "900 K": [644, 446, 255, 107]}, "seebeck_coefficient_by_axis_microvolt_per_K": {"a": {"300 K": [531, 335, 158, 69], "600 K": [650, 453, 264, 116], "900 K": [718, 520, 325, 152]}, "c": {"300 K": [568, 374, 215, 81], "600 K": [710, 512, 319, 128], "900 K": [752, 554, 356, 158]}}, "conductivity_over_relaxation_time_1e18_per_ohm_m_s": {"300 K": [0.04, 0.4, 3.6, 28], "600 K": [0.032, 0.32, 3.1, 27], "900 K": [0.029, 0.29, 2.8, 26]}, "conductivity_over_relaxation_time_by_axis_1e18_per_ohm_m_s": {"a": {"300 K": [0.055, 0.54, 4.9, 33], "600 K": [0.042, 0.42, 4.0, 33], "900 K": [0.036, 0.36, 3.5, 31]}, "c": {"300 K": [0.011, 0.11, 1.1, 17], "600 K": [0.013, 0.13, 1.4, 16], "900 K": [0.014, 0.14, 1.5, 15]}}, "fermi_level_below_the_valence_band_top_eV": {"300 K": [-0.1, -0.03, 0.04, 0.18], "600 K": [-0.26, -0.14, -0.01, 0.17], "900 K": [-0.45, -0.27, -0.08, 0.14]}, "conductivity_mass_in_electron_masses": {"300 K": [0.7, 0.71, 0.77, 1.0], "600 K": [0.87, 0.87, 0.9, 1.0], "900 K": [0.97, 0.98, 0.99, 1.1]}, "seebeck_mass_in_electron_masses": {"300 K": [1.4, 1.4, 1.5, 2.5], "600 K": [1.8, 1.8, 1.9, 2.2], "900 K": [2.0, 2.0, 2.0, 2.1]}, "highest_power_factor_over_relaxation_time_1e10_W_per_m_K2_s": {"300 K": 15, "600 K": 38, "900 K": 61}, "doping_at_that_power_factor_per_cm3": {"300 K": 7e+20, "600 K": 8e+20, "900 K": 1e+21}, "seebeck_coefficient_at_that_power_factor_microvolt_per_K": {"300 K": 85, "600 K": 135, "900 K": 153}, "with_a_coefficient_of_at_least_100_microvolt_per_K": {"highest_power_factor_over_relaxation_time_1e10_W_per_m_K2_s": {"300 K": 13}, "doping_at_that_power_factor_per_cm3": {"300 K": 4e+20}, "seebeck_coefficient_at_that_power_factor_microvolt_per_K": {"300 K": 101}}, "gap_of_these_bands_eV": 2.62}, "structure": {"cell": {"a": 4.103, "c": 20.584}, "sites": [["Na", "3a", 0, 0, 0], ["Dy", "3b", 0, 0, 0.5], ["Se", "6c", 0, 0, 0.2442]], "relaxed_in": "r²SCAN+rVV10", "starting_structure": "a calculated one from the Materials Project"}, "ground_state": {"method": "r²SCAN+rVV10", "program": "our DFT code", "energy_above_hull_meV_per_atom": 0, "magnetic_order_without_4f_moments": "none"}, "notes_on_the_results": {"notes": ["The bands are r²SCAN's, corrected by a fit to HSE06's own levels at 58 k-points. Near the edges the fit misses a point that is left out of it by about 1 meV, on average.", "The bands have a gap of 2.62 eV, against a gap of 2.20 eV in r²SCAN. The 4f electrons of Dy are held in the core. That leaves out their moments, which would scatter the carriers, and their levels, which may lie in the gap and trap them.", "Within 0.3 eV of their top, the valence bands have maxima at Γ (one valley, shared by 2 bands) and at a point near k = (0.04, 0, 0.01) (one valley, 0.15 eV lower). Here k is in the reciprocal axes of the conventional cell. Valleys with a barrier of under 15 meV between them count as one.", "These bands leave out spin–orbit coupling, which our DFT code can't give with the PAW files that we made to hold 4f in the core. It would change the coefficient wherever it splits or moves a band's edge, and may well split the holes', which several bands share. In VASP's r²SCAN, the bands have a gap of 2.06 eV with it, and a gap of 2.22 eV without.", "The highest power factor is sought among the dopings of 10¹⁷ to 10²¹ per cm³ that give the coefficient the carriers' own sign, and leave the Fermi level within 0.5 eV of the gap. At 900 K it is still rising at one of those limits. At 300 K its coefficient is under 100 μV/K in size, so the carriers' own conduction of heat would leave a poor thermoelectric."]}, "run_times": {"this_property": ["Our DFT code, r²SCAN single point, 2 runs (4 atoms): 6 s (108 k-points) and 8 s (400 k-points) on 4 vCPUs (AMD EPYC).", "Our DFT code, r²SCAN single point with band energies, 7 runs (4 atoms, 108 k-points): from 5 s (bands at 8 k-points) to 12 s (bands at 114 k-points) on 4 vCPUs, summing to 54 s.", "Gaussian-process model of a hybrid's correction to the bands, 3 runs: 1 to 2 s each on 4 vCPUs (Intel Xeon), summing to 5 s.", "Our DFT code, HSE06 single point with band energies, 2 runs (4 atoms, 50 k-points, light settings): 30 s (bands at 20 k-points) and 57 s (bands at 28 k-points) on 16 vCPUs (Intel Xeon).", "BoltzTraP2, band interpolation and Boltzmann transport (4 atoms, 4 bands, 278 irreducible k-points): 5 s on 4 vCPUs (Intel Xeon).", "BoltzTraP2, band interpolation and search for valleys (4 atoms, 4 bands, 278 irreducible k-points): 3 s on 4 vCPUs (Intel Xeon).", "Together these used 29 vCPU-minutes."]}}